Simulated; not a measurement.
{"formula": "RbAuF6", "space_group": "R-3m", "property": "spin–orbit splittings at the band edges", "method": {"name": "r²SCAN with spin–orbit coupling", "program": "dft", "known_error": "In our tests on 11 semiconductors with no atom heavier than tellurium, r²SCAN's split-off energies were typically 5% under the measured ones (in Carrier and Wei, arXiv:cond-mat/0403409), while its gaps are usually too narrow, and its spin splittings have had only one test against measurement (Sakano et al., arXiv:1205.3005)."}, "notes": ["The bands, and so the gap, were made self-consistent with spin–orbit coupling, with no atom moved.", "The crystal has an inversion, which with time reversal keeps every level twofold, so no band's spins are split.", "Coordinates of k are in the reciprocal axes of the conventional cell.", "The remaining notes are on the crystal's structure and ground state.", "In our tests on compounds of Rh, Ir, Pd, Pt or Au with oxygen or a halogen, the gap in r²SCAN was typically 30 to 50% narrower than HSE06's, which may itself be too wide."], "caution": "The crystal's structure or ground state is in some doubt; see the notes after the results.", "values": {"r²SCAN_gap_without_the_coupling_eV": 2.83, "r²SCAN_gap_with_the_coupling_eV": 2.78, "valence_top_at": "zone-boundary point k = (0, 1, 0.5)", "conduction_bottom_at": "near k = (0.38, 0.58, 0.17)", "valence_spin_splitting_meV": 0, "valence_spin_splitting_coefficient_α_eV_Å": 0, "conduction_spin_splitting_meV": 0, "conduction_spin_splitting_coefficient_α_eV_Å": 0}, "structure": {"cell": {"a": 7.774, "c": 7.549}, "sites": [["Rb", "3a", 0, 0, 0], ["Au", "3b", 0, 0, 0.5], ["F", "18h", 0.1137, 0.8863, 0.6512]], "relaxed_in": "r²SCAN", "starting_structure": "a calculated one from the Alexandria database"}, "ground_state": {"method": "r²SCAN", "program": "dft", "energy_above_hull_meV_per_atom": 6, "magnetic_order": "none"}, "notes_on_the_results": {"notes": ["Without the coupling, neither edge is a threefold level that lies clear of the other bands, so no split-off energy is given.", "The remaining notes are on the crystal's structure and ground state.", "The crystal lies 6 meV per atom above another structure of this formula, one from our own calculations in space group R-3."]}, "run_times": {"this_property": ["r²SCAN+SOC single point with band energies (8 atoms, 108 k-points, with a search for the band edges over many further k-points): 9 s on 16 vCPUs (Intel Xeon)."]}}